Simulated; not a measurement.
{"formula": "Hf4ZrRu5", "space_group": "P4/mmm", "property": "optical response and colour of a metal", "method": {"name": "r²SCAN", "program": "dft", "known_error": "In our tests on 21 metals, its reflectance near 633 nm missed the measured one by 4 percentage points in the median, but by 19 to 28 in copper, TiN and AuAl₂, and in an earlier test by 38 in VN."}, "notes": ["The spectrum is that of independent particles, without local fields or spin–orbit coupling. The free electrons' damping isn't calculated, but taken as 0.1 eV. The transitions between bands are smeared by 0.1 eV, and their lifetimes, which would smooth peaks and dips, are left out.", "A reflectance is a flat surface's at normal incidence, and the colour is that of its mirror reflection in daylight. They and ε are means over polarisations. The film is free-standing and has that mean ε, and the sunlight is AM1.5G. The sphere is far smaller than the wavelength, and a value for a range is a mean over photon energy. The dip is the lowest clear local minimum from 390 to 750 nm, and its place is only rough.", "The lowest plasmon is taken as the first energy at which ε₁ rises through zero with an ε₂ under 2, or under 5 if that zero is sharp. The strongest peak of energy loss can lie far higher. Over 8 eV ε₁ often grazes zero, so the plasmon can be many eV wide, and another zero could have counted. Its energy hasn't been tested against measurement."], "structure": {"cell": {"a": 3.236, "c": 16.178}, "sites": [["Hf", "2g", 0, 0, 0.2007], ["Hf", "2g", 0, 0, 0.4002], ["Zr", "1a", 0, 0, 0], ["Ru", "1d", 0.5, 0.5, 0.5], ["Ru", "2h", 0.5, 0.5, 0.1016], ["Ru", "2h", 0.5, 0.5, 0.3008]], "relaxed_in": "r²SCAN", "starting_structure": "a calculated one from the Alexandria database"}, "values": {"unscreened_plasma_energy_of_free_electrons_eV": 4.19, "least_unscreened_plasma_energy_over_polarisations_eV": 3.98, "polarisation_of_plasmon_and_onset": "none, as they are those of the mean ε", "lowest_plasmon_eV": 12.77, "interband_onset_eV": null, "reflectance_percent": {"450 nm": 46, "550 nm": 50, "633 nm": 53, "650 nm": 53}, "permittivity_at_633_nm": {"ε1": 7.4, "ε2": 24}, "dip_in_reflectance": {"wavelength_nm": 440, "reflectance_percent": 46}, "interband_ε2": {"0.5 eV": 23, "0.75 eV": 36, "1 eV": 26, "1.25 eV": 23, "1.5 eV": 21, "2 eV": 24, "3 eV": 18, "5 eV": 16}, "colour_CIELAB": {"L*": 76, "a*": 1, "b*": 4, "C*": 4}, "sunlight_absorbed_by_an_opaque_piece_percent": 47, "daylight_through_a_10_nm_film_percent": 21, "width_of_hyperbolic_range_eV": 0.0, "absorption_of_a_small_sphere_in_water_um2_per_um3": {"400 to 700 nm": 11, "700 to 1350 nm": 4.7}, "mean_interband_ε2_from_800_to_2500_nm": 27}, "ground_state": {"method": "r²SCAN", "program": "dft", "energy_above_hull_meV_per_atom": 1, "magnetic_order": "none"}, "notes_on_the_results": {"notes": ["The free electrons' plasma energy is 4.19 eV (4.3 across c and 4.0 along c). The mean ε₁ first rises through zero at 0.89 eV, but with an ε₂ of 31 that is too damped to count as a plasmon. The lowest zero that is sharp, or has little loss, is the plasmon at 12.77 eV.", "Up to 8 eV, the mean ε₂ of the transitions between bands has local peaks of 37 at 0.7 eV, 25 at 1.9 eV, 22 at 4.0 eV and 12 at 6.4 eV. It is already over 1 at 0.3 eV, the lowest energy that is looked at, so no onset is given. A clear window, in which it stays under 1 just above the plasmon, is looked for only where the plasmon lies under 5 eV.", "The absorption of a small sphere of it in water has no strong, clear peak between 0.5 and 5 eV, but rises to 33 μm² per μm³ by 5 eV. The sphere's plasmon needs ε₁ near −3.5 and a small ε₂."]}, "run_times": {"this_property": ["r²SCAN single point with independent-particle optics (10 atoms, 507 k-points, 201 bands, k·p interpolation between the k-points): 4.0 min on 4 vCPUs (AMD EPYC)."]}}